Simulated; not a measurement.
{"formula": "Cs2ZnSn3Se8", "space_group": "P2_12_12_1", "property": "orbital make-up of the electronic states", "method": {"name": "r²SCAN+rVV10, with Löwdin's projections of the states", "program": "our DFT code", "known_error": "In our tests on 61 crystals, our DFT code and VASP agreed within 0.05 eV on a centre and 1 point on a share nine times in ten, but another choice of orbitals often changes a share by 10 to 60% of itself, and typically moves a centre by 0.1 eV, or by 0.3 for an early metal's d and 0.7 for a metal's p."}, "notes": ["Our DFT code projects the states on free atoms' orbitals, made orthogonal by Löwdin's method, and our own script averages over energy, so counts and shares are approximate.", "A shell's centre is the mean energy of the middle 80% of its filled states, over all its element's atoms, and its marks are the means around their 10% and 90% points. Its count includes its share of the bonds, so a formally empty shell has one too.", "In our tests against measurement (in arXiv:1505.05245 and arXiv:2007.11150), r²SCAN put the d states of Zn and Cd 1.6 to 3.2 eV too high.", "Energies are from the valence-band top, and states are counted down to −17 eV. A shell may have gaps between its marks, so its centre is a mean and needn't be a level. Weight in a distant band can pull a mark far out, and the centre too.", "The shares of the highest filled and the lowest empty state are means over any states that are degenerate with them. Those within 0.3 eV can differ, since a flatter band nearby can outweigh that state.", "The rest of the states lies in shells that aren't named, such as most elements' outer s, or in no orbital, as between the atoms. Most metals' empty p shells aren't projected on, so their neighbours' counts and shares take in part of that weight.", "The empty d shell of Cs isn't projected on, so the other atoms' shares take in part of that weight.", "These states are calculated without spin–orbit coupling, which would split Cs 5p, Se 4p and Sn 5p.", "The remaining notes are on the crystal's structure and ground state.", "The gap in r²SCAN+rVV10 is typically 20 to 30% too narrow, by our tests."], "structure": {"cell": {"a": 7.833, "b": 12.569, "c": 18.417}, "sites": [["Cs", "4a", 0.2215, 0.1821, 0.1565], ["Cs", "4a", 0.2492, 0.1228, 0.5523], ["Zn", "4a", 0.0129, 1.0004, 0.3454], ["Sn", "4a", 0.002, 0.4875, 0.651], ["Sn", "4a", 0.224, 0.429, 0.9853], ["Sn", "4a", 0.2419, 0.4444, 0.3201], ["Se", "4a", 0.0085, 0.121, 0.9564], ["Se", "4a", 0.012, 0.1213, 0.7421], ["Se", "4a", 0.0341, 0.8904, 0.2342], ["Se", "4a", 0.0405, 0.8777, 0.4496], ["Se", "4a", 0.232, 0.622, 0.1564], ["Se", "4a", 0.2292, 0.3577, 0.8545], ["Se", "4a", 0.2397, 0.6273, 0.9516], ["Se", "4a", 0.2469, 0.1319, 0.3507]], "relaxed_in": "r²SCAN+rVV10", "starting_structure": "a measured one from the Crystallography Open Database"}, "values": {"filled_shells": {"Cs 5p": {"electrons_per_atom": 6.0, "centre_eV": -7.77, "lower_mark_eV": -8.0, "upper_mark_eV": -7.7}, "Zn 3d": {"electrons_per_atom": 10.0, "centre_eV": -5.85, "lower_mark_eV": -6.2, "upper_mark_eV": -5.6}, "Sn 5s": {"electrons_per_atom": 1.3, "centre_eV": -7.67, "lower_mark_eV": -13.2, "upper_mark_eV": -5.4}, "Sn 5p": {"electrons_per_atom": 2.1, "centre_eV": null, "lower_mark_eV": null, "upper_mark_eV": -1.7}, "Se 4p": {"electrons_per_atom": 4.7, "centre_eV": -1.75, "lower_mark_eV": -4.7, "upper_mark_eV": -0.3}}, "shares_within_0.3_eV_of_the_valence_band_top_percent": {"Se 4p": 94, "Sn 5p": 1, "Zn 3d": 1, "the rest": 3}, "shares_within_0.3_eV_of_the_conduction_band_bottom_percent": {"Se 4p": 50, "Sn 5s": 31, "Sn 5p": 6, "the rest": 13}, "shares_of_the_highest_filled_state_percent": {"Se 4p": 95, "Zn 3d": 2, "the rest": 2}, "shares_of_the_lowest_empty_state_percent": {"Se 4p": 47, "Sn 5s": 30, "Sn 5p": 4, "the rest": 19}}, "ground_state": {"method": "r²SCAN+rVV10", "program": "our DFT code", "energy_above_hull_meV_per_atom": 0, "magnetic_order": "none"}, "notes_on_the_results": {"notes": ["Part of Sn 5p lies far down, among the s bands, which pull its lower mark down to −12.4 eV, and can pull its centre too, which comes out at −4.83 eV, so neither is given as a value.", "The highest energy at which Cs 5p holds most of the states is −7.62 eV, and the next band begins 0.40 eV above that."]}, "run_times": {"this_property": ["Our DFT code, r²SCAN+rVV10 single point with density of states (56 atoms, 36 k-points, 105-point k-mesh for the density of states): 31 min on 16 vCPUs (Intel Xeon)."]}}